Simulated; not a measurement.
{"formula": "BaNi2V2O8", "space_group": "R-3", "property": "lattice thermal conductivity", "of": {"temperature_K": 600}, "method": {"name": "the phonons' Boltzmann equation with three-phonon, four-phonon and isotope scattering but none by spins, and wave-like tunnelling between branches, on forces from r²SCAN+U", "program": "The DFT code, phono3py 4.13 and FourPhonon 1.3, with our own scripts for the force constants", "known_error": "In our test of r²SCAN near 300 K on 7 crystals with such strongly damped phonons, it was typically a factor of 1.4 from the measured value, and mostly too low. None of those was a metal or a magnet, or held hydrogen."}, "notes": ["The conductivity is a mean over directions, for the perfect lattice as it is at 0 K, whether or not that survives to this temperature.", "The force constants were fitted to the forces in 108 randomly displaced supercells, with Born charges found by perturbation theory with PBEsol+U, on the crystal as relaxed in that, with a U of 6.2 eV on Ni and 2.4 eV on V.", "The forces are those of the antiferromagnetic state that was calculated, at 0 K. Heat that the spins carry is left out, and so is their scattering of phonons. That scattering would lower the lattice's part, above all where the spins are disordered. In our test at 300 K, MnF₂, MnO and MnTe, and NiO and Fe₂O₃ with a U, came out at 0.7 to 1.4 times their measured conductivities, but Cr₂O₃ at 3.4 times.", "The strongest bonds set the cubic forces' share, which says little of a loosely held atom.", "The carriers' medians are weighted by the heat that each mode carries, and that of the free path needn't be the product of the other two. These medians follow whichever modes still carry the heat, so more scattering can raise them.", "The carriers' speed along a direction is only its part that way, and the figures that name no direction are of the mean.", "Branches are counted from the lowest at each wavevector.", "The phonons' mesh has 729 wavevectors, and a listed mode's share of the heat is that of all its equivalent wavevectors together. The modes nearest Γ also stand for the longer waves that the mesh misses, so their shares, and those of the lowest frequencies, depend on the mesh. The four-phonon rates are sampled at random, so the lifetime and share of a mode that is scattered mostly that way can be far off.", "Tunnelling between branches is in the conductivity, and is left out of the shares of the heat and of the medians.", "The grains' walls are taken to scatter every phonon. The values by axis within one grain have the bulk crystal's tunnelling.", "An element's sites are numbered in the order in which the structure lists them.", "The heat capacity and the diffusivity too are the vibrations' alone.", "Wavevectors q are in the reciprocal axes of the conventional cell.", "The remaining notes are on the crystal's structure and ground state.", "In our tests on oxides of divalent Mn or Ni, the gap in r²SCAN with a U was mostly too narrow, by up to 1.8 eV.", "r²SCAN+U can choose the wrong magnetic order, or give one to a crystal that really has none."], "caution": "Some of these results are doubtful; see the notes after them.", "values": {"conductivity_W_per_m_K": 2.0, "conductivity_by_axis_W_per_m_K": {"a": 2.4, "b": 2.4, "c": 1.2}, "isotopically_pure_conductivity_W_per_m_K": 2.0, "conductivity_in_100_nm_grains_W_per_m_K": 1.8, "conductivity_by_axis_within_one_100_nm_grain_W_per_m_K": {"a": 2.1, "b": 2.1, "c": 1.1}, "frequency_below_which_heat_is_carried_in_100_nm_grains_cm-1": {"50%": 69, "90%": 334}, "percent_of_heat_by_the_lowest_three_branches_in_100_nm_grains": 53, "lattice_thermal_diffusivity_mm2_per_s": 0.67, "isochoric_heat_capacity_MJ_per_m3_K": 2.99, "heat_carriers": {"median_free_path_nm": 7.8, "median_speed_km_per_s": 2.6, "median_lifetime_ps": 3.0, "percent_of_heat_capacity_that_carries_half_the_heat": 0.97}, "heat_carriers_along_the_best_direction": {"median_speed_km_per_s": 2.1, "median_lifetime_ps": 2.7, "percent_of_heat_capacity_that_carries_half_the_heat": 0.66}, "heat_carriers_along_the_worst_direction": {"median_speed_km_per_s": 1.9, "median_lifetime_ps": 4.8, "percent_of_heat_capacity_that_carries_half_the_heat": 0.28}, "frequency_below_which_heat_is_carried_cm-1": {"50%": 57, "90%": 265}, "percent_of_heat_by_frequency_cm-1": {"0 to 50": 34, "50 to 100": 29, "100 to 150": 15, "150 to 200": 8, "200 to 250": 4, "250 to 300": 1, "300 to 350": 2, "350 to 400": 2, "400 to 450": 1, "over 450": 4}, "percent_of_heat_by_branch": {"1": 21, "2": 19, "3": 19, "4": 3, "5": 6, "6": 9, "7 to 39": 22}, "modes_that_carry_the_most_heat": [{"branch": 3, "at": "q = (1/9, 0, 0)", "equivalent_wavevectors": 6, "frequency_cm-1": 50, "speed_km_per_s": 5.3, "lifetime_ps": 6.7, "percent_of_heat": 5.5}, {"branch": 2, "at": "q = (1/9, 0, 0)", "equivalent_wavevectors": 6, "frequency_cm-1": 28, "speed_km_per_s": 3.3, "lifetime_ps": 12, "percent_of_heat": 3.8}, {"branch": 3, "at": "q = (1/9, 0, 1/3)", "equivalent_wavevectors": 6, "frequency_cm-1": 53, "speed_km_per_s": 4.9, "lifetime_ps": 6.0, "percent_of_heat": 3.3}, {"branch": 1, "at": "q = (1/9, 0, 0)", "equivalent_wavevectors": 6, "frequency_cm-1": 26, "speed_km_per_s": 3.1, "lifetime_ps": 12, "percent_of_heat": 3.3}, {"branch": 2, "at": "q = (0, 1/9, 1/3)", "equivalent_wavevectors": 6, "frequency_cm-1": 29, "speed_km_per_s": 2.9, "lifetime_ps": 17, "percent_of_heat": 3.2}, {"branch": 3, "at": "q = (0, 1/9, 1/3)", "equivalent_wavevectors": 6, "frequency_cm-1": 57, "speed_km_per_s": 5.2, "lifetime_ps": 4.4, "percent_of_heat": 2.8}, {"branch": 1, "at": "q = (0, 1/9, 1/3)", "equivalent_wavevectors": 6, "frequency_cm-1": 26, "speed_km_per_s": 2.6, "lifetime_ps": 16, "percent_of_heat": 2.6}, {"branch": 3, "at": "q = (0, 0, 1/3)", "equivalent_wavevectors": 2, "frequency_cm-1": 19, "speed_km_per_s": 3.8, "lifetime_ps": 34, "percent_of_heat": 2.4}], "heat_capacity_weighted_anharmonic_linewidth_percent_of_frequency": 5.3, "cubic_forces_at_classical_thermal_displacements_percent_of_harmonic": 22, "four_phonon_percent_of_heat_carrying_phonons_scattering": 15, "tunnelling_percent_of_conductivity": 24}, "structure": {"cell": {"a": 5.021, "c": 22.638}, "sites": [["Ba", "3a", 0, 0, 0], ["Ni", "6c", 0, 0, 0.1694], ["V", "6c", 0, 0, 0.425], ["O", "6c", 0, 0, 0.3516], ["O", "18f", 0.0028, 0.3449, 0.781]], "relaxed_in": "r²SCAN+U (U = 2.4 eV on Ni and 1 eV on V)", "starting_structure": "a measured one from the Crystallography Open Database"}, "ground_state": {"method": "r²SCAN+U", "program": "dft", "energy_above_hull_meV_per_atom": 0, "magnetic_order": "antiferromagnetic"}, "notes_on_the_results": {"notes": ["The conductivity would be 19% higher without four-phonon scattering, and unchanged in the relaxation-time approximation.", "Our own correction for the longest sound waves, which phono3py's mesh samples poorly, gives 10% of the conductivity.", "Tunnelling isn't calculated again for the mean values without four-phonon scattering, with one isotope of each element and in grains, but is held at 0.49 W/(m K).", "By the fitted force constants, the lowest optical mode at Γ is 86 cm⁻¹, moving the atoms mostly perpendicular to c, with 70% of its kinetic energy on Ba and 14% on Ni; and the lowest mode of the waves that double the cell, at q = (0, 0, 3/2), is 61 cm⁻¹, moving the atoms mostly perpendicular to c, with 41% of its kinetic energy on Ni, 34% on O (32% on O2) and 25% on V.", "At 600 K its phonons are strongly damped. Heat then also shifts their frequencies, which is left out, and can change the value by a third or more.", "A separate calculation of its harmonic spectrum, by frozen waves, found no imaginary mode at its own wavevectors."]}, "run_times": {"this_property": ["Drawing of randomly displaced supercells: 1 s on 4 vCPUs (AMD EPYC).", "r²SCAN+U single point, 108 runs (spin-polarised): from 8 s (39 atoms, 2×2×2 k-mesh) to 52 s (65 atoms, 12 k-points) on 16 vCPUs (AMD EPYC), summing to 38 min.", "r²SCAN+U single point, 4 runs (39 atoms, 6 k-points, spin-polarised): 34 to 37 s each on 4 vCPUs (AMD EPYC), summing to 2.3 min.", "PBEsol+U single point, 2 runs (13 atoms, spin-polarised): 13 s (64 k-points) and 25 s (256 k-points) on 4 vCPUs (AMD EPYC).", "PBEsol+U relaxation (13 atoms, 64 k-points, spin-polarised, 7 steps): 24 s on 4 vCPUs (AMD EPYC).", "PBEsol+U single point with band energies, 3 runs (13 atoms, 256 k-points, spin-polarised): from 15 s (bands at 30 k-points) to 20 s (bands at 69 k-points) on 16 vCPUs (AMD EPYC), summing to 54 s.", "PBEsol+U DFPT permittivity and Born charges with their ground state (13 atoms, 64 k-points, 128-point k-mesh for the field's response in a reduced basis, 384-point k-mesh for the sum of the electric susceptibility, spin-polarised): 7.0 min on 16 vCPUs (AMD EPYC).", "phono3py and FourPhonon, phonon Boltzmann transport with three-phonon scattering and randomly sampled four-phonon processes, after a fit of force constants to given forces (13 atoms, 729 three-phonon q-points): 8.4 min on 16 vCPUs (Intel Xeon).", "Together these used 15 vCPU-hours."]}}